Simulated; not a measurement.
{"formula": "Cs4Rb3NaBr8", "space_group": "R-3m", "property": "effective masses", "method": {"name": "r²SCAN+rVV10 without spin–orbit coupling or phonons, as the bare bands' conductivity masses, averaged over each edge's carriers at 300 K", "program": "The DFT code and BoltzTraP2 26.3.1", "known_error": "We have no test on bands as narrow as its holes', whose masses depend strongly on the functional, and whose real carriers often hop as small polarons, while in our tests the electrons' masses of 12 semiconductors were 8% off HSE06's."}, "notes": ["A carrier's mass is the harmonic mean over directions.", "The distance to the next band is the least at one k-point, among the states within 0.1 eV of the edge.", "The calculated cell is nearly 4 copies of a smaller one. That folds the bands, so the next band can be the same one, brought from another wavevector.", "The remaining notes are on the crystal's structure and ground state.", "The gap of a halide in r²SCAN+rVV10 is typically 25 to 35% too narrow, by our tests."], "values": {"electron_mass_mₑ": 0.39, "electron_density_of_states_mass_mₑ": 0.38, "effective_density_of_conduction_states_at_300_K_per_cm3": 5.9e+18, "distance_to_the_next_conduction_band_eV": 0.65, "hole_mass_mₑ": 4.2, "hole_masses_by_direction_mₑ": {"in the ab plane": 4.1, "along c": 4.3}, "hole_density_of_states_mass_mₑ": 6.9, "effective_density_of_valence_states_at_300_K_per_cm3": 4.6e+20, "distance_to_the_next_valence_band_eV": 0.0}, "structure": {"cell": {"a": 9.747, "c": 24.264}, "sites": [["Cs", "3a", 0, 0, 0], ["Cs", "9e", 0.5, 0, 0], ["Rb", "9d", 0.5, 0, 0.5], ["Na", "3b", 0, 0, 0.5], ["Br", "6c", 0, 0, 0.2444], ["Br", "18h", 0.158, 0.842, 0.5739]], "relaxed_in": "r²SCAN+rVV10", "starting_structure": "a calculated one from the Alexandria database"}, "ground_state": {"method": "r²SCAN+rVV10", "program": "dft", "energy_above_hull_meV_per_atom": 48, "magnetic_order": "none"}, "run_times": {"this_property": ["r²SCAN+rVV10 single point with band energies, 5 runs (16 atoms, 16 k-points): from 10 s (bands at 16 k-points) to 55 s (bands at 320 k-points) on 16 vCPUs, summing to 2.4 min.", "BoltzTraP2, band interpolation and Boltzmann transport (16 atoms, 18 bands, 227 irreducible k-points): 5 s on 4 vCPUs (AMD EPYC).", "Together these used 39 vCPU-minutes."]}}